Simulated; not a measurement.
{"material": "MgAlSi", "space_group": "Pnma (62)", "method": "Plane-wave PAW DFT in our DFT code, on a perfect, fully ordered crystal, which may really be disordered, or stable only at another pressure or temperature. The main method, r²SCAN, relaxed it at 0 K within its space group, and searched its primitive cell for a lower electronic or magnetic state. Its Fermi surface is in r²SCAN, PBEsol, LAK (the meta-GGA of Lebeda, Aschebrock and Kümmel) and HSE06, all from that structure and any moments, with no further search. Spin–orbit coupling is left out unless it's named. The interpolated bands were cut into sheets at a row of energies, for a thermal mean at 295 K, and Chambers's formula was summed over the electrons' semiclassical orbits on them, without magnetic breakdown. Except in any section on phonons, the scattering isn't calculated. Every state is assumed to have either the same mean free path λ or the same relaxation time, whose size then cancels from the weak-field Hall coefficient. In r²SCAN, PBEsol, LAK and HSE06 the sheets are the program's coarser ones, since the run with the usual ones failed. The Hall tensors for assumed scattering in r²SCAN, PBEsol, LAK and HSE06, at 295 K, and any bands' parts of them, come instead from further runs, in which our own code summed the weak-field limit of Chambers's formula over the sheets' triangles, with no orbits. Those sheets were cut at the usual accuracy, though in PBEsol and HSE06 without the program's optional refinement.", "definitions": "The Hall tensor R is that of E = (R B) × J, and is negative for electrons. Its mean is a third of its trace. The Hall density is 1/|eR|, from that mean, and counts the carriers only for a single round pocket. ρλ is the resistivity times an equal path, and its mean is that of the mean conductivity. The Hall mobility is the size of the mean R over the mean resistivity, so in an anisotropic metal it mixes directions. It's left out where the anisotropy is extreme, or puts it above the mobility for every choice of axes. The ballistic conductance is per area of the named plane. x lies along a, y in the plane of a and b, and z at right angles to both.", "tests": "Our tests, as shares of a Hall tensor's largest component (or of 0.5e-10 m³/C, if that is more), for assumed scattering: in the main method, finer meshes and sheets moved about 4,000 metals' tensors at 0 K by a median 0.3%, about one in 100 by over 10%, and the worst by 56%. Our own sum over the triangles stands in for the orbits where the usual sheets failed, where ρλ differs over tenfold between directions, or where the tensors at 0 and 295 K lie very far apart. In PBEsol, VASP with BoltzTraP2 repeated 131 cells of up to 8 atoms within a median 2.5% for equal paths and 5% for equal times, though a tenth were over about 20% off, and the worst 73%. The finer settings moved the mean transverse magnetoresistance at 100 T nm by a median 0.3% of itself and up to 20%, where it's over 0.001%. HSE06's k-mesh is twice as coarse as the others', and neither it nor the phonons' meshes were tested.", "lab_check": "Our Hall coefficients missed their lab check, which was fixed beforehand for equal paths. In 15 nonmagnetic compounds at room temperature, two of them silicides and none an aluminide, the main method's differed from the measured ones by a median 59%, with one sign wrong, and 5 of 14 elements' signs were wrong too. For equal times the compounds' differed by 57%, with no sign wrong. With the phonons' own scattering they differed by 39%, with no sign wrong, in the 14 that gave a value. Most of the measurements are of films or were read off figures, and three doubtful ones were left out. Other studies of three of our worst misses, which we looked for only afterwards, differ from those used by up to tenfold and lie nearer to ours, so these figures may overstate our errors up to twofold.", "doubts": ["Some of these results are doubtful; see the notes after them."], "with_the_phonons'_scattering": "Its phonons weren't calculated, so its stability is unchecked too.", "Hall_coefficient_at_295_K_for_assumed_scattering_1e-10_m3_C": {"r²SCAN": {"equal_mean_free_paths": {"field along a": -0.36, "field along b": -2.06, "field along c": -1.66, "mean": -1.36}, "equal_relaxation_times": {"field along a": -0.023, "field along b": -0.106, "field along c": 0.198, "mean": 0.023}}, "PBEsol": {"equal_mean_free_paths": {"field along a": -0.682, "field along b": -1.62, "field along c": -1.59, "mean": -1.3}, "equal_relaxation_times": {"field along a": -0.231, "field along b": -0.818, "field along c": -0.377, "mean": -0.475}}, "LAK": {"equal_mean_free_paths": {"field along a": -0.212, "field along b": -1.47, "field along c": -0.921, "mean": -0.868}, "equal_relaxation_times": {"field along a": 0.091, "field along b": 0.398, "field along c": 0.45, "mean": 0.313}}, "HSE06": {"equal_mean_free_paths": {"field along a": -0.504, "field along b": -2.62, "field along c": -1.35, "mean": -1.49}, "equal_relaxation_times": {"field along a": -0.157, "field along b": -0.55, "field along c": -0.105, "mean": -0.271}}}, "its_mean_for_equal_paths": {"sign": "All 4 methods with a value have it negative, though they share that assumption.", "range_across_methods_1e-10_m3_C": 0.622, "as_percent_of_their_mean_size": 50.0, "equal_times_give_the_opposite_sign_in": ["LAK"]}, "from_that_mean": {"r²SCAN": {"sign": "as of electrons", "Hall_density_1e22_per_cm3": 4.59, "Hall_density_per_atom": 0.805, "Hall_mobility_for_each_nm_of_path_cm2_V_s": 0.92}, "PBEsol": {"sign": "as of electrons", "Hall_density_1e22_per_cm3": 4.81, "Hall_density_per_atom": 0.844, "Hall_mobility_for_each_nm_of_path_cm2_V_s": 0.927}, "HSE06": {"sign": "as of electrons", "Hall_density_1e22_per_cm3": 4.18, "Hall_density_per_atom": 0.732, "Hall_mobility_for_each_nm_of_path_cm2_V_s": 1.01}}, "by_band_in_r²SCAN_for_equal_paths": {"about": "The bands near the Fermi level, upwards in energy, but for those with next to no part. Two that a screw axis sticks together on a face of the zone count as one.", "bands": [{"percent_of_the_conductivity": 55.2, "part_of_the_mean_Hall_coefficient_1e-10_m3_C": 1.59}, {"percent_of_the_conductivity": 44.8, "part_of_the_mean_Hall_coefficient_1e-10_m3_C": -2.95}]}, "magnetoresistance": {"about": "The rise of the resistivity in a field, in % and to no finer than 0.001, for equal paths. It depends only on the field times the path. A mean is over fields and currents along x, y and z. These values have no lab check.", "transverse_mean": {"r²SCAN": {"100 T nm": 2.7, "1000 T nm": 57.0}, "PBEsol": {"100 T nm": 3.2, "1000 T nm": 65.0}, "LAK": {"100 T nm": 2.4, "1000 T nm": 53.0}, "HSE06": {"100 T nm": 2.8, "1000 T nm": 58.0}}, "longitudinal_mean": {"r²SCAN": {"100 T nm": 1.4, "1000 T nm": 28.0}, "PBEsol": {"100 T nm": 1.6, "1000 T nm": 29.0}, "LAK": {"100 T nm": 1.3, "1000 T nm": 28.0}, "HSE06": {"100 T nm": 1.5, "1000 T nm": 28.0}}, "in_r²SCAN_at_100_T_nm": {"field along x": {"current along x": 2.9, "current along y": 2.0, "current along z": 3.7}, "field along y": {"current along x": 3.5, "current along y": 0.46, "current along z": 1.5}, "field along z": {"current along x": 4.4, "current along y": 0.99, "current along z": 0.87}}}, "Fermi_surface": {"r²SCAN": {"rho_lambda_1e-16_ohm_m2": {"along a": 38.6, "along b": 10.0, "along c": 12.9, "mean": 14.8}, "mean_speed_1e5_m_s": 9.81, "ballistic_conductance_1e15_S_m2": {"(001)": 0.567, "(100)": 0.274, "(010)": 0.66, "(110)": 0.582, "(101)": 0.41, "(011)": 0.623, "(111)": 0.566}}, "PBEsol": {"rho_lambda_1e-16_ohm_m2": {"along a": 31.3, "along b": 9.83, "along c": 12.4, "mean": 14.0}, "mean_speed_1e5_m_s": 9.3, "ballistic_conductance_1e15_S_m2": {"(001)": 0.591, "(100)": 0.317, "(010)": 0.677, "(110)": 0.605, "(101)": 0.444, "(011)": 0.647, "(111)": 0.592}}, "LAK": {"rho_lambda_1e-16_ohm_m2": {"along a": 42.6, "along b": 10.1, "along c": 13.4, "mean": 15.2}, "mean_speed_1e5_m_s": 9.99, "ballistic_conductance_1e15_S_m2": {"(001)": 0.551, "(100)": 0.256, "(010)": 0.65, "(110)": 0.571, "(101)": 0.393, "(011)": 0.612, "(111)": 0.554}}, "HSE06": {"rho_lambda_1e-16_ohm_m2": {"along a": 38.1, "along b": 10.2, "along c": 12.9, "mean": 14.8}, "mean_speed_1e5_m_s": 10.6, "ballistic_conductance_1e15_S_m2": {"(001)": 0.568, "(100)": 0.276, "(010)": 0.65, "(110)": 0.576, "(101)": 0.412, "(011)": 0.617, "(111)": 0.562}}}, "at_0_K": {"Hall_coefficient_1e-10_m3_C": {"r²SCAN": {"equal_mean_free_paths": {"field along a": -0.435, "field along b": -2.54, "field along c": -1.63, "mean": -1.54}, "equal_relaxation_times": {"field along a": -0.036, "field along b": -0.112, "field along c": 0.237, "mean": 0.03}}}, "largest_change_of_a_component_with_finer_meshes_and_sheets_in_r²SCAN": {"equal_mean_free_paths": {"1e-10_m3_C": 0.004, "percent_of_the_largest_component": 0.2}, "equal_relaxation_times": {"1e-10_m3_C": 0.004, "percent_of_the_largest_component": 1.5}}}, "copper_calculated_likewise": {"Hall_coefficient_at_295_K_1e-10_m3_C": {"with_the_phonons'_scattering": {"r²SCAN": -0.399, "PBEsol": -0.389, "RPBE": -0.477}, "equal_mean_free_paths": {"r²SCAN": -0.357, "PBEsol": -0.358, "LAK": -0.35, "HSE06": -0.375}, "equal_relaxation_times": {"r²SCAN": -0.452, "PBEsol": -0.453, "LAK": -0.444, "HSE06": -0.472}}, "transverse_magnetoresistance_at_100_T_nm_percent": {"r²SCAN": 0.027, "PBEsol": 0.027, "LAK": 0.027, "HSE06": 0.028}}, "structure_in_r²SCAN": {"conventional_cell": {"lengths_A": [6.5643, 3.9993, 8.0125], "angles_deg": [90.0, 90.0, 90.0]}, "primitive_vectors_A": [[6.5643, 0.0, 0.0], [0.0, 3.9993, 0.0], [0.0, 0.0, 8.0125]], "fractional_sites": [["Mg", 0.0375, 0.25, 0.1739], ["Mg", 0.4625, 0.75, 0.6739], ["Mg", 0.9625, 0.75, 0.8261], ["Mg", 0.5375, 0.25, 0.3261], ["Al", 0.1395, 0.25, 0.5678], ["Al", 0.3605, 0.75, 0.0678], ["Al", 0.8605, 0.75, 0.4322], ["Al", 0.6395, 0.25, 0.9322], ["Si", 0.2588, 0.25, 0.8787], ["Si", 0.2412, 0.75, 0.3787], ["Si", 0.7412, 0.75, 0.1213], ["Si", 0.7588, 0.25, 0.6213]]}, "notes_on_the_results": {"doubts": ["In HSE06 the program warned of a possible lower state, with a gap or unpaired spins, though true metals can get that warning too. None was searched for.", "For a field along at least one axis, the Hall coefficient's sign depends on the scattering.", "In r²SCAN its ρλ differs 3.9-fold between directions, so a polycrystal's Hall coefficient can lie far from this mean."]}, "run_times": ["r²SCAN relaxation of the crystal, with a search for lower electronic states, in our DFT code (12 atoms): 87 s on 32 vCPUs (AMD EPYC).", "r²SCAN Fermi sheets at 295 K, with their orbits in a magnetic field, in our DFT code, in which at least one calculation stopped for want of memory: 168 s on 16 vCPUs (Intel Xeon).", "r²SCAN Fermi sheets at 295 K, with their orbits in a magnetic field, in our DFT code (12 atoms): 51 s on 16 vCPUs (AMD EPYC).", "r²SCAN Fermi sheets at 0 K, with their orbits in a magnetic field, in our DFT code, 2 runs (12 atoms): 84 to 168 s each on 16 vCPUs (Intel Xeon).", "PBEsol Fermi sheets at 295 K, with their orbits in a magnetic field, in our DFT code, in which at least one calculation stopped for want of memory: 181 s on 16 vCPUs (Intel Xeon).", "PBEsol Fermi sheets at 295 K, with their orbits in a magnetic field, in our DFT code (12 atoms): 73 s on 16 vCPUs (AMD EPYC).", "LAK Fermi sheets at 295 K, with their orbits in a magnetic field, in our DFT code, in which at least one calculation stopped for want of memory: 249 s on 16 vCPUs (Intel Xeon).", "LAK Fermi sheets at 295 K, with their orbits in a magnetic field, in our DFT code (12 atoms): 47 s on 16 vCPUs (AMD EPYC).", "HSE06 Fermi sheets at 295 K, with their orbits in a magnetic field, in our DFT code, in which at least one calculation stopped for want of memory: 114 s on 16 vCPUs (Intel Xeon).", "HSE06 Fermi sheets at 295 K, with their orbits in a magnetic field, in our DFT code (12 atoms): 107 s on 16 vCPUs (Intel Xeon).", "r²SCAN Fermi sheets at 295 K, for the sum over their triangles, in our DFT code (12 atoms): 717 s on 16 vCPUs (Intel Xeon).", "PBEsol Fermi sheets at 295 K, for the sum over their triangles, in our DFT code (12 atoms): 37 s on 16 vCPUs (AMD EPYC).", "LAK Fermi sheets at 295 K, for the sum over their triangles, in our DFT code, 2 runs (12 atoms): 41 to 319 s each on 16 vCPUs (AMD EPYC, Intel Xeon).", "HSE06 Fermi sheets at 295 K, for the sum over their triangles, in our DFT code (12 atoms): 85 s on 16 vCPUs (Intel Xeon)."]}